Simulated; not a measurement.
{"series": "the reactions of one O vacancy (at O110, a vacancy of O) in a stack of HfSiO₄ on Si(001), by the reagent", "what_changes": "the reagent", "about": "These values are gathered from the members' own records, and the series may have further members that aren't given here. A pair of members is compared in the methods that have both. The methods disagree on it if two put it in opposite orders, each by more than any stated margin, and it's otherwise too close to tell if one is within that margin. Signs are counted likewise. A percentage is null where the mean size is within the margin. Agreement between methods doesn't show that they're right.", "quantities": [{"quantity": "the barrier from the start, in eV", "methods_and_checks": [{"for": ["H that leaves", "a proton that strips its H"], "about": "Plane-wave PAW DFT, with waves that fade out about a cutoff of 510 eV and end at 561, the one k-point (¼, ¼, ¼) and 0.01 eV of Gaussian smearing. A learned potential proposed each route, and r²SCAN and HSE06 each relaxed its ends and its elastic band, unless a member's note says otherwise. The other hybrids are single points on HSE06's path, and the other functionals on r²SCAN's. Each member has its own lowest route, so the partner atoms can differ, as well as what the series changes. A route has a start and an end. Each is this route's own local minimum, with the reactants or the products side by side, and their lowest form can lie well under it. Against 10 measured activation energies of H₂'s reaction with dangling bonds and of the H's loss, with zero-point terms, HSE06 was 0.35 eV off on average (16% of their size). That missed our marks, but beat predicting no change between like cases. The others' mean misses were: HISS 0.36 eV (17%), r²SCAN 0.39 eV (18%). At the Si and Ge of a channel, its barriers counted from H₂ in the gas were on average 0.33 eV too low (21%), and its energies to free an H atom 0.48 eV too high (18%). Some of the measured barriers count from H₂ dissolved in the oxide, which could move that first error by 0.1 eV (6%) either way. Those are all in Si, SiGe, SiC or SiO₂, and no other material's, passivant's or step's energy was checked."}, {"for": ["H₂"], "about": "Plane-wave PAW DFT, with waves that fade out about a cutoff of 510 eV and end at 561, the one k-point (¼, ¼, ¼) and 0.01 eV of Gaussian smearing. A learned potential proposed each route, and r²SCAN and HSE06 each relaxed its ends and its elastic band, unless a member's note says otherwise. The other hybrids are single points on HSE06's path, and the other functionals on r²SCAN's. Each member has its own lowest route, so the partner atoms can differ, as well as what the series changes. A route has a start and an end. Each is this route's own local minimum, with the reactants or the products side by side, and their lowest form can lie well under it. A site alone was relaxed once from the clean stack's structure, with no search for lower forms. Against 10 measured activation energies of H₂'s reaction with dangling bonds and of the H's loss, with zero-point terms, HSE06 was 0.35 eV off on average (16% of their size). That missed our marks, but beat predicting no change between like cases. The others' mean misses were: HISS 0.36 eV (17%), r²SCAN 0.39 eV (18%). At the Si and Ge of a channel, its barriers counted from H₂ in the gas were on average 0.33 eV too low (21%), and its energies to free an H atom 0.48 eV too high (18%). Some of the measured barriers count from H₂ dissolved in the oxide, which could move that first error by 0.1 eV (6%) either way. Those are all in Si, SiGe, SiC or SiO₂, and no other material's, passivant's or step's energy was checked."}], "members": [{"member": "H that leaves", "note": "The step is H in the O vacancy → the vacancy + H on a nearby anion, in a cell of charge +1. In r²SCAN another route's end, with the products placed otherwise, lies 0.47 eV under this one's, so the barrier from there is that much higher.", "HSE06": 1.89, "HISS": 2.08, "r²SCAN": 1.9}, {"member": "H₂", "note": "The step is the O vacancy + H₂ → 2 H on its cations.", "HSE06": 0.88, "HISS": 0.95, "r²SCAN": 0.77, "r²SCAN+rVV10": 0.75, "RPBE": 0.87}, {"member": "a proton that strips its H", "note": "The step is H in the O vacancy + H on a nearby anion → the vacancy + H₂, in a cell of charge +2. In r²SCAN another route's start, with the reactants placed otherwise, lies 0.30 eV under this one's, so the barrier from there is that much higher.", "HSE06": 0.99, "HISS": 1.08, "r²SCAN": 0.92}], "agreement": {"margin": 0.05, "all methods": {"on_each_member's_sign": {"agree": 3, "disagree": 0}, "on_each_pair's_order": {"agree": 3, "disagree": 0}}, "HISS against HSE06": {"on_each_member's_sign": {"agree": 3, "disagree": 0}, "on_each_pair's_order": {"agree": 3, "disagree": 0}, "mean_difference": 0.117, "mean_absolute_difference_as_percent_of_the_mean_size": 9.3, "mean_absolute_difference_in_changes_between_members_as_percent_of_their_mean_size": 11.9}, "r²SCAN against HSE06": {"on_each_member's_sign": {"agree": 3, "disagree": 0}, "on_each_pair's_order": {"agree": 3, "disagree": 0}, "mean_difference": -0.0567, "mean_absolute_difference_as_percent_of_the_mean_size": 5.1, "mean_absolute_difference_in_changes_between_members_as_percent_of_their_mean_size": 11.9}}}, {"quantity": "the reverse barrier, in eV", "methods_and_checks": [{"for": ["H that leaves", "a proton that strips its H"], "about": "Plane-wave PAW DFT, with waves that fade out about a cutoff of 510 eV and end at 561, the one k-point (¼, ¼, ¼) and 0.01 eV of Gaussian smearing. A learned potential proposed each route, and r²SCAN and HSE06 each relaxed its ends and its elastic band, unless a member's note says otherwise. The other hybrids are single points on HSE06's path, and the other functionals on r²SCAN's. Each member has its own lowest route, so the partner atoms can differ, as well as what the series changes. A route has a start and an end. Each is this route's own local minimum, with the reactants or the products side by side, and their lowest form can lie well under it. Against 10 measured activation energies of H₂'s reaction with dangling bonds and of the H's loss, with zero-point terms, HSE06 was 0.35 eV off on average (16% of their size). That missed our marks, but beat predicting no change between like cases. The others' mean misses were: HISS 0.36 eV (17%), r²SCAN 0.39 eV (18%). At the Si and Ge of a channel, its barriers counted from H₂ in the gas were on average 0.33 eV too low (21%), and its energies to free an H atom 0.48 eV too high (18%). Some of the measured barriers count from H₂ dissolved in the oxide, which could move that first error by 0.1 eV (6%) either way. Those are all in Si, SiGe, SiC or SiO₂, and no other material's, passivant's or step's energy was checked."}, {"for": ["H₂"], "about": "Plane-wave PAW DFT, with waves that fade out about a cutoff of 510 eV and end at 561, the one k-point (¼, ¼, ¼) and 0.01 eV of Gaussian smearing. A learned potential proposed each route, and r²SCAN and HSE06 each relaxed its ends and its elastic band, unless a member's note says otherwise. The other hybrids are single points on HSE06's path, and the other functionals on r²SCAN's. Each member has its own lowest route, so the partner atoms can differ, as well as what the series changes. A route has a start and an end. Each is this route's own local minimum, with the reactants or the products side by side, and their lowest form can lie well under it. A site alone was relaxed once from the clean stack's structure, with no search for lower forms. Against 10 measured activation energies of H₂'s reaction with dangling bonds and of the H's loss, with zero-point terms, HSE06 was 0.35 eV off on average (16% of their size). That missed our marks, but beat predicting no change between like cases. The others' mean misses were: HISS 0.36 eV (17%), r²SCAN 0.39 eV (18%). At the Si and Ge of a channel, its barriers counted from H₂ in the gas were on average 0.33 eV too low (21%), and its energies to free an H atom 0.48 eV too high (18%). Some of the measured barriers count from H₂ dissolved in the oxide, which could move that first error by 0.1 eV (6%) either way. Those are all in Si, SiGe, SiC or SiO₂, and no other material's, passivant's or step's energy was checked."}], "members": [{"member": "H that leaves", "note": "The step is H in the O vacancy → the vacancy + H on a nearby anion, in a cell of charge +1. In r²SCAN another route's end, with the products placed otherwise, lies 0.47 eV under this one's, so the barrier from there is that much higher.", "HSE06": 0.41, "HISS": 0.46, "r²SCAN": 0.34}, {"member": "H₂", "note": "The step is the O vacancy + H₂ → 2 H on its cations.", "HSE06": 1.04, "HISS": 1.2, "r²SCAN": 0.98, "r²SCAN+rVV10": 0.97, "RPBE": 0.9}, {"member": "a proton that strips its H", "note": "The step is H in the O vacancy + H on a nearby anion → the vacancy + H₂, in a cell of charge +2. In r²SCAN another route's start, with the reactants placed otherwise, lies 0.30 eV under this one's, so the barrier from there is that much higher.", "HSE06": 0.65, "HISS": 0.7, "r²SCAN": 0.68}], "agreement": {"margin": 0.05, "all methods": {"on_each_member's_sign": {"agree": 3, "disagree": 0}, "on_each_pair's_order": {"agree": 3, "disagree": 0}}, "HISS against HSE06": {"on_each_member's_sign": {"agree": 3, "disagree": 0}, "on_each_pair's_order": {"agree": 3, "disagree": 0}, "mean_difference": 0.0867, "mean_absolute_difference_as_percent_of_the_mean_size": 12.4, "mean_absolute_difference_in_changes_between_members_as_percent_of_their_mean_size": 17.5}, "r²SCAN against HSE06": {"on_each_member's_sign": {"agree": 3, "disagree": 0}, "on_each_pair's_order": {"agree": 3, "disagree": 0}, "mean_difference": -0.0333, "mean_absolute_difference_as_percent_of_the_mean_size": 7.6, "mean_absolute_difference_in_changes_between_members_as_percent_of_their_mean_size": 15.9}}}, {"quantity": "the reaction energy, in eV", "methods_and_checks": [{"for": ["H that leaves", "a proton that strips its H"], "about": "Plane-wave PAW DFT, with waves that fade out about a cutoff of 510 eV and end at 561, the one k-point (¼, ¼, ¼) and 0.01 eV of Gaussian smearing. A learned potential proposed each route, and r²SCAN and HSE06 each relaxed its ends and its elastic band, unless a member's note says otherwise. The other hybrids are single points on HSE06's path, and the other functionals on r²SCAN's. Each member has its own lowest route, so the partner atoms can differ, as well as what the series changes. A route has a start and an end. Each is this route's own local minimum, with the reactants or the products side by side, and their lowest form can lie well under it. Against 10 measured activation energies of H₂'s reaction with dangling bonds and of the H's loss, with zero-point terms, HSE06 was 0.35 eV off on average (16% of their size). That missed our marks, but beat predicting no change between like cases. The others' mean misses were: HISS 0.36 eV (17%), r²SCAN 0.39 eV (18%). At the Si and Ge of a channel, its barriers counted from H₂ in the gas were on average 0.33 eV too low (21%), and its energies to free an H atom 0.48 eV too high (18%). Some of the measured barriers count from H₂ dissolved in the oxide, which could move that first error by 0.1 eV (6%) either way. Those are all in Si, SiGe, SiC or SiO₂, and no other material's, passivant's or step's energy was checked."}, {"for": ["H₂"], "about": "Plane-wave PAW DFT, with waves that fade out about a cutoff of 510 eV and end at 561, the one k-point (¼, ¼, ¼) and 0.01 eV of Gaussian smearing. A learned potential proposed each route, and r²SCAN and HSE06 each relaxed its ends and its elastic band, unless a member's note says otherwise. The other hybrids are single points on HSE06's path, and the other functionals on r²SCAN's. Each member has its own lowest route, so the partner atoms can differ, as well as what the series changes. A route has a start and an end. Each is this route's own local minimum, with the reactants or the products side by side, and their lowest form can lie well under it. A site alone was relaxed once from the clean stack's structure, with no search for lower forms. Against 10 measured activation energies of H₂'s reaction with dangling bonds and of the H's loss, with zero-point terms, HSE06 was 0.35 eV off on average (16% of their size). That missed our marks, but beat predicting no change between like cases. The others' mean misses were: HISS 0.36 eV (17%), r²SCAN 0.39 eV (18%). At the Si and Ge of a channel, its barriers counted from H₂ in the gas were on average 0.33 eV too low (21%), and its energies to free an H atom 0.48 eV too high (18%). Some of the measured barriers count from H₂ dissolved in the oxide, which could move that first error by 0.1 eV (6%) either way. Those are all in Si, SiGe, SiC or SiO₂, and no other material's, passivant's or step's energy was checked."}], "members": [{"member": "H that leaves", "note": "The step is H in the O vacancy → the vacancy + H on a nearby anion, in a cell of charge +1. In r²SCAN another route's end, with the products placed otherwise, lies 0.47 eV under this one's, so the barrier from there is that much higher.", "HSE06": 1.48, "HISS": 1.62, "r²SCAN": 1.56}, {"member": "H₂", "note": "The step is the O vacancy + H₂ → 2 H on its cations.", "HSE06": -0.16, "HISS": -0.25, "r²SCAN": -0.21, "r²SCAN+rVV10": -0.22, "RPBE": -0.03}, {"member": "a proton that strips its H", "note": "The step is H in the O vacancy + H on a nearby anion → the vacancy + H₂, in a cell of charge +2. In r²SCAN another route's start, with the reactants placed otherwise, lies 0.30 eV under this one's, so the barrier from there is that much higher.", "HSE06": 0.34, "HISS": 0.39, "r²SCAN": 0.24}], "agreement": {"margin": 0.05, "all methods": {"on_each_member's_sign": {"agree": 2, "disagree": 0, "too_close_to_tell": 1}, "on_each_pair's_order": {"agree": 3, "disagree": 0}}, "HISS against HSE06": {"on_each_member's_sign": {"agree": 3, "disagree": 0}, "on_each_pair's_order": {"agree": 3, "disagree": 0}, "mean_difference": 0.0333, "mean_absolute_difference_as_percent_of_the_mean_size": 14.1, "mean_absolute_difference_in_changes_between_members_as_percent_of_their_mean_size": 14.0}, "r²SCAN against HSE06": {"on_each_member's_sign": {"agree": 3, "disagree": 0}, "on_each_pair's_order": {"agree": 3, "disagree": 0}, "mean_difference": -0.0233, "mean_absolute_difference_as_percent_of_the_mean_size": 11.6, "mean_absolute_difference_in_changes_between_members_as_percent_of_their_mean_size": 11.0}}}]}